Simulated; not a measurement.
{"title": "A matched pair for the selective deposition of Ru: Ru(acac)₂(CO)₂, with no inhibitor, on TiN(100) and on Si₃N₄", "precursor": "Ru(acac)₂(CO)₂ [bis(acetylacetonato)dicarbonylruthenium]", "co-reactant": "H₂ [hydrogen]", "series": ["Selective deposition: each precursor, with no inhibitor, on two surfaces. The first is bare TiN(100), and the second is amorphous Si₃N₄ with 4.3 NH₂ and 4.3 NH per nm²"], "method": "Plane-wave PAW DFT, on periodic slabs. Learned potentials quenched any glass and proposed the poses and paths, and r²SCAN+rVV10 refined the lowest, so it gives the structures, bond lengths and charges. The other functionals' energies are single points on those structures, with hybrids only where the slab has a gap. A lower pose or path may exist, and only a few sorts of first reaction were searched.", "known_errors": "Such calculations failed our test of whether they predict a measured selectivity. A kinetic rule, which we fixed beforehand, turned their energies into a call of growth on one surface, on the other, or with no selectivity. It was right for 22 of 50 published cases (44%), where always saying “no selectivity” is right for 25. Of the 25 selective cases it got 6 and had 3 backwards, and it called 9 of the other 25 selective. Where all the functionals agreed it was right for 19 of 38. On 24 further cases it got 11, as does that same guess. This tests the slabs, the energies and that rule together, and says nothing of any one energy's accuracy. The simpler comparisons of rates that are given here weren't tested themselves, and neither they nor the methods' agreement should be read as a forecast of whether or where a film grows. Each surface is one small, ideal patch, which is taken to stay as it is. A rate is that of the most reactive site that was found, however scarce, so a face with few such sites can seem as reactive as one with many. Steps, grain boundaries, dirt, later reactions, the precursor's decomposition in the gas and the growth of nuclei are left out, so a ratio of first steps' rates isn't a film's selectivity. This method's transition states missed our check against measurements: r²SCAN+rVV10 put 18 of 19, mostly of small molecules on silicon and metals, lower against the gas than experiments do, and was off by 0.38 eV on average (76% of their mean size, or 3.7 decades in a rate at 250 °C), and rev-vdW-DF2 by 0.30 eV (59%). A second check judged r²SCAN+rVV10's mean errors by pass marks that we fixed beforehand. Its measurements are mostly of small molecules, and its desorptions mostly of weakly bound ones, near 200 K. The 55 free-energy barriers to desorption from metals were 22% off, mostly too high, which passes, but is no better than guessing one value for all (rev-vdW-DF2 was 30% off, mostly too low, and misses). Without Au and Ag r²SCAN+rVV10's error is 32%, which would miss. The 31 on bare oxides and graphite were 18% off, which passes (rev-vdW-DF2 was 29% off, and misses). The 20 prefactors of desorption were 1.5 decades off, mostly too high, which only just passes, but is no better than guessing one value for all. The 16 free-energy barriers to a first reaction on metals were 26% off, mostly too low, which misses (rev-vdW-DF2 was 26% off, mostly too low, and misses). The 14 free-energy barriers to a layer's decomposition on metals were 51% off, mostly too high, which misses, and is no better than guessing one value for all (rev-vdW-DF2 was 50% off, and misses). The worst was four times too high, in a perfect layer that left its fragments no free site, and 3 more layers gave no value. The 10 chances that a precursor reacts at a collision were 4.2 decades off, too high in 8, which misses, and is no better than guessing one value for all (rev-vdW-DF2 was 4.0 decades off, too high in 8, and misses). About half of those references are our estimates from the dose that saturates a face, whereas the calculation is for its best site. The 12 chances that H₂ or CH₄ reacts at a collision with a metal were 1.6 decades off, too high in 12, which passes (rev-vdW-DF2 was 1.0 decades off, too high in 10, and passes). The 43 full layers' densities were 27% off, which misses. On metals the outcome was right for 42 of 43 molecules that react on heating, and 18 of 27 that leave whole, which misses. Another 5 of its slowest cases hadn't ended. No rate was checked for a precursor of Mo, Ru or Hf, on a native oxide, or for any precursor on a layer. The Si₃N₄ slab isn't in its lowest form. The values here count from the slab as it was prepared, unless they say otherwise.", "definitions": "Energies are electronic ones, in eV, with no zero-point term. A binding energy, a top and a reaction energy count from the surface and the molecule apart, and are negative where they lie lower. A reaction's top is its highest saddle, or what stands in for one, and its products may lie higher still. Its barrier is that top above the whole molecule's bound state, as it's given. No barrier was searched between that state and the gas or a path's start, so the desorption barrier is taken as the binding's size. A reaction's values are those of the site where its path was followed, and its product may lie lower at another. A table of the fastest reaction's rates takes each method's own fastest at each temperature. A star marks what is bound to the surface, and ·H a molecule or ligand that has taken up a hydrogen.", "rates": {"about": "Rates are by transition-state theory, from each named method's energies on r²SCAN+rVV10's structures, with a value for each temperature. The spread is the range of the methods' logarithms. rev-vdW-DF2 and optB88-vdW are close kin, so their agreement shows little. Gases are ideal, with their translation, rigid rotation, symmetry number and spin. Calculated vibrations are r²SCAN+rVV10's harmonic ones, of the whole molecule and of the surface's light atoms that it engages. A small imaginary one counts as real, and any under 50 cm⁻¹ is raised to that. Estimated vibrations come from a rule of ours, which turns a gas's rigid motions into soft vibrations and is fitted to calculated ones, so their prefactors are only typical ones. On 919 calculated states, most of them outside that fit, it misses the free energy's thermal part by 12% on average (about 13-fold in a rate at 280 °C), and by far more with bulky ligands, so it's shifted to match a like calculated state where there is one. Every site is taken to cover 0.2 nm², to match the calculated one, to ignore its neighbours and to trap each molecule that strikes it while it's empty. Desorption follows from that by detailed balance. “At once” marks a constant over kT/h, about 10¹³ s⁻¹, where this theory fails and no spread is given. A reaction's rate is how fast an unreacted site is converted for good, if that were its only reaction. A product can fall back until its by-product leaves, or until a further step uses it up, which is assumed to take a second. Only the time that a site spends unreacted is counted, so a rate can exceed that step's. An H atom that splits off an arriving molecule on a metal is assumed not to return. The rate includes the wait for a molecule, so it can't exceed the collisions, and methods that all reach that limit may still differ on the barrier. Tunnelling, other conformers and a weakly bound molecule's free gliding are left out, so the spread isn't the whole error. These are single steps on an ideal face, and not rates of growth.", "celsius": [150, 250, 350], "pressures_Pa": {"precursor": 10, "co-reactant": 100}}, "surfaces": {"TiN(100)": {"is": "bare TiN(100)", "work_function_eV": {"r²SCAN+rVV10": 2.78}}, "Si₃N₄": {"is": "amorphous Si₃N₄ with 4.3 NH₂ and 4.3 NH per nm²", "note": "This is one patch of 1.2 nm² of one glass, whose sites differ from each other and from other patches'. Its top has tetrahedra that share an edge, which may be unusually reactive.", "slab's_band_edges_from_the_vacuum_eV": {"r²SCAN+rVV10": {"highest_filled": -4.53, "lowest_empty": -0.76}, "HSE06-D3(BJ)": {"highest_filled": -5.15, "lowest_empty": -0.75}}}}, "precursor_on_the_clean_surfaces": {"Si₃N₄": {"cell": "2.33 nm², 210 atoms before the gas, 1×1 k-points and 540 eV", "doubts": ["Some of these results are doubtful; see the notes after them."], "whole_molecule": {"held_by": "3 hydrogen bonds between its O and the face's H", "shortest_distances_Å": {"its O to the face's H": 2.22}, "bader_charge_of_the_bound_molecule_e": -0.04, "binding_energy_eV": {"r²SCAN+rVV10": -1.04, "rev-vdW-DF2": -0.86, "optB88-vdW": -1.21, "HSE06-D3(BJ)": -1.15, "ωB97M-V": -1.18, "spread": "0.35 eV (34%)"}, "vibrations": "calculated", "desorption": {"log10_prefactor_per_second_at_250_C": 19.6, "log10_rate_constant_per_second": {"r²SCAN+rVV10": [8.4, 10.6, 12.0], "rev-vdW-DF2": [10.5, 12.3, "at once"], "optB88-vdW": [6.4, 8.9, 10.6], "HSE06-D3(BJ)": [7.1, 9.5, 11.1], "ωB97M-V": [6.7, 9.2, 10.8], "spread": [4.1, 3.4, null]}}}, "fastest_reaction_by_r²SCAN+rVV10_at_250_C": {"equation": "N–H* + Ru(acac)₂(CO)₂ → N–Ru(acac)(CO)₂* + Hacac", "doubts": ["Some of these results are doubtful; see the notes after them."], "sort": "exchange of its acac with the face's N–H", "lengths_at_its_top_Å": {"N–H, parting": 1.01, "H–O, forming": 2.15, "Ru–N, forming": 2.83}, "reaction_energy_with_the_by_product_in_the_gas_eV": {"r²SCAN+rVV10": 1.17, "rev-vdW-DF2": 1.06, "optB88-vdW": 0.96, "HSE06-D3(BJ)": 0.88, "ωB97M-V": 1.21, "spread": "0.33 eV (28%)"}, "desorption_barrier_of_the_by_product_eV": {"r²SCAN+rVV10": 1.16, "rev-vdW-DF2": 0.92, "optB88-vdW": 1.17, "HSE06-D3(BJ)": 1.04, "ωB97M-V": 1.27, "spread": "0.35 eV (30%)"}, "vibrations": "calculated", "log10_prefactor_per_second_at_250_C": 12.5, "notes_on_the_results": {"doubts": ["Its saddle is very loose, or another motion's."]}}, "other_reactions": [{"equation": "Ru(acac)₂(CO)₂ → RuC₁₂H₁₄O₆*, with new covalent bonds", "r²SCAN+rVV10": {"reaction_energy_eV": -0.84}}, {"equation": "Ru(acac)₂(CO)₂ → Ru(acac)₂(CO)* + CO", "doubts": ["Some of these results are doubtful; see the notes after them."], "r²SCAN+rVV10": {"reaction_energy_with_the_by_product_in_the_gas_eV": 0.08}, "notes_on_the_results": {"doubts": ["Its saddle is very loose, or another motion's."]}}], "notes_on_the_results": {"doubts": ["D3's coefficients for Ru switch near these structures, by a step of about 0.10 eV for each such atom, so HSE06-D3(BJ)'s values are less sure."]}}}, "co_reactant_on_the_clean_surface": {"TiN(100)": {"cell": "1.16 nm², 104 atoms before the gas, 3×3 k-points and 510 eV", "whole_molecule": {"held_by": "no bond or hydrogen bond, going by distances", "shortest_distances_Å": {"its H to the face's Ti": 2.24}, "bader_charge_of_the_bound_molecule_e": -0.02, "binding_energy_eV": {"r²SCAN+rVV10": -0.18, "rev-vdW-DF2": -0.12, "optB88-vdW": -0.13, "spread": "0.06 eV (33%)"}, "vibrations": "calculated", "desorption": {"log10_rate_constant_per_second": {"r²SCAN+rVV10": ["at once", "at once", "at once"], "rev-vdW-DF2": ["at once", "at once", "at once"], "optB88-vdW": ["at once", "at once", "at once"]}}}, "fastest_reaction_by_r²SCAN+rVV10_at_250_C": {"equation": "H₂ → H* + H*, on the face's metal atoms", "doubts": ["Some of these results are doubtful; see the notes after them."], "sort": "scission of its H–H bond on the face's metal atoms", "lengths_at_its_top_Å": {"H–H, parting": 1.4}, "bader_charge_of_the_gas's_atoms_at_its_end_e": -1.01, "barrier_eV": {"r²SCAN+rVV10": 1.18, "rev-vdW-DF2": 1.27, "optB88-vdW": 1.26, "spread": "0.09 eV (8%)"}, "top_eV": {"r²SCAN+rVV10": 1.01, "rev-vdW-DF2": 1.16, "optB88-vdW": 1.13, "spread": "0.15 eV (15%)"}, "reaction_energy_eV": {"r²SCAN+rVV10": 0.34, "rev-vdW-DF2": 0.64, "optB88-vdW": 0.52, "spread": "0.30 eV (88%)"}, "vibrations": "calculated", "log10_prefactor_per_second_at_250_C": 12.2, "notes_on_the_results": {"doubts": ["By r²SCAN+rVV10 at 250 °C its H could return within a second, so its rate holds only if that H is carried off."]}}, "log10_rate_of_the_fastest_reaction_per_site_per_second": {"r²SCAN+rVV10": [-7.3, -5.1, -3.6], "rev-vdW-DF2": [-9.1, -6.6, -4.8], "optB88-vdW": [-8.8, -6.3, -4.6], "spread": [1.8, 1.5, 1.2]}, "other_reactions": [{"equation": "H₂ → H* + H*, with one H going to the face's N", "r²SCAN+rVV10": {"top_eV": 0.68, "reaction_energy_eV": 0.59}, "notes_on_the_results": {"doubts": ["At 250 °C its product mostly falls back."]}}]}}, "co_reactant_on_what_the_precursor_leaves_at_250_C": {"Si₃N₄": {"the_fragment": "It's the product of N–H* + Ru(acac)₂(CO)₂ → N–Ru(acac)(CO)₂* + Hacac. The fragment is taken as given. By r²SCAN+rVV10 at 250 °C and 10 Pa it forms at 10^-8.1 s⁻¹ for each site. That first reaction has doubts of its own. An atom that is called the face's may be the fragment's.", "cell": "2.33 nm², 228 atoms before the gas, 1×1 k-points and 540 eV", "whole_molecule": {"held_by": "2 bonds between its H and the face's Ru", "shortest_distances_Å": {"its H to the face's Ru": 1.82}, "its_most_stretched_bond": "H–H, by 10%", "bader_charge_of_the_bound_molecule_e": 0.03, "binding_energy_eV": {"r²SCAN+rVV10": -0.47, "rev-vdW-DF2": -0.32, "optB88-vdW": -0.34, "HSE06-D3(BJ)": -0.45, "ωB97M-V": -0.63, "spread": "0.31 eV (66%)"}, "vibrations": "calculated", "desorption": {"log10_prefactor_per_second_at_250_C": 15.3, "log10_rate_constant_per_second": {"r²SCAN+rVV10": [11.1, 11.9, 12.4], "rev-vdW-DF2": [12.9, "at once", "at once"], "optB88-vdW": [12.6, "at once", "at once"], "HSE06-D3(BJ)": [11.3, 12.1, 12.6], "ωB97M-V": [9.2, 10.4, 11.2], "spread": [3.7, null, null]}}}, "fastest_reaction_by_r²SCAN+rVV10_at_250_C": {"equation": "Ru(acac)(CO)₂* + H₂ → RuH(CO)₂* + Hacac", "sort": "transfer of its hydrogen to the fragment's acac", "lengths_at_its_top_Å": {"H–H, parting": 0.98, "H–O, forming": 1.38, "Ru–H, forming": 1.72}, "barrier_eV": {"r²SCAN+rVV10": 0.99, "rev-vdW-DF2": 0.91, "optB88-vdW": 0.97, "HSE06-D3(BJ)": 1.02, "ωB97M-V": 1.26, "spread": "0.35 eV (35%)"}, "top_eV": {"r²SCAN+rVV10": 0.52, "rev-vdW-DF2": 0.6, "optB88-vdW": 0.63, "HSE06-D3(BJ)": 0.58, "ωB97M-V": 0.64, "spread": "0.12 eV (23%)"}, "reaction_energy_with_the_by_product_in_the_gas_eV": {"r²SCAN+rVV10": 0.26, "rev-vdW-DF2": 0.24, "optB88-vdW": 0.49, "HSE06-D3(BJ)": 0.01, "ωB97M-V": 0.23, "spread": "0.48 eV (185%)"}, "desorption_barrier_of_the_by_product_eV": {"r²SCAN+rVV10": 0.3, "rev-vdW-DF2": 0.22, "optB88-vdW": 0.42, "HSE06-D3(BJ)": 0.22, "ωB97M-V": 0.37, "spread": "0.20 eV (67%)"}, "vibrations": "calculated", "log10_prefactor_per_second_at_250_C": 12.5}, "log10_rate_of_the_fastest_reaction_per_site_per_second": {"r²SCAN+rVV10": [-3.4, -2.1, -1.3], "rev-vdW-DF2": [-4.3, -2.9, -1.9], "optB88-vdW": [-4.7, -3.2, -2.2], "HSE06-D3(BJ)": [-4.1, -2.7, -1.7], "ωB97M-V": [-4.8, -3.3, -2.2], "spread": [1.4, 1.2, 0.9]}}}, "comparison": {"about": "These are calculated steps on ideal slabs, and no forecast of whether or where a film grows, even where the methods agree. A rule that we built on such steps called 22 of 50 published cases of selective deposition rightly (44%), where always saying “no selectivity” gets 25. What follows comes from the same states as the rates above. The precursor's uptake is how often an empty site gains it for at least a second. Where the bound molecule stays that long, every collision is assumed to count, less any that a calculated saddle before that state turns back. Otherwise it's the collisions times the chance of its likeliest reaction that leaves its central atom there. It has a range where a product can fall back or carry that atom off, or where the whole molecule, if it ignored its neighbours, would fill most sites but leaves within a second, as the further step that uses that state up takes a second or no time. Where r²SCAN+rVV10 has a by-product leave within that second, its calculated exit is the further step, and gives no range.", "log10_of_the_precursor's_uptake_on_TiN(100)_over_that_on_Si₃N₄": {"r²SCAN+rVV10": [14.4, 12.2, 10.9], "rev-vdW-DF2": [13.9, 12.5, 11.6], "optB88-vdW": [11.7, 10.1, 9.0], "spread": [2.7, 2.4, 2.6]}, "at_250_C": "By r²SCAN+rVV10, on TiN(100) the precursor binds by 3.7 eV and stays, and is assumed to be taken up at every collision, which is an upper limit, as any barrier on its way in is left out. On TiN(100) its bound state already has a bond far longer than in the gas, and so is partly reacted. On Si₃N₄ the precursor is taken up by reacting (N–H* + Ru(acac)₂(CO)₂ → N–Ru(acac)(CO)₂* + Hacac), at about 10^-8 s⁻¹. On Si₃N₄ that reaction may have an easier way than the one that is given, so the rate may be too low. Its calculated uptake is at least tenfold faster on TiN(100) by all 3 methods."}, "run_times": {"about": "Measured hours of all the calculations that this pair draws on, most of which other records share. A card is a GPU.", "programs": ["dft", "dft", "PET-MAD-S 1.6.0", "dft-python", "simple-dftd3 1.7"], "r²SCAN+rVV10": {"core_hours": 3446.81}, "rev-vdW-DF2": {"core_hours": 146.78}, "optB88-vdW": {"core_hours": 169.52}, "HSE06-D3(BJ)": {"core_hours": 130.92, "card_hours": 0.01}, "ωB97M-V": {"core_hours": 428.43, "card_hours": 0.01}, "searches, and other runs": {"core_hours": 736.69, "card_hours": 0.25}}}